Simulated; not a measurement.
{"formula": "Y2Zr2GaSb", "space_group": "I4mm", "property": "Bader charges", "method": {"name": "r²SCAN, with Bader's analysis of the density", "program": "our DFT code", "known_error": "In our tests on over 100 crystals, our DFT code's and VASP's mean charges of an element differed by 0.01 e in the median, and by about 0.3 e at most, in perchlorates, where our DFT code's match a calculation with all the electrons."}, "notes": ["A Bader charge is not an oxidation state: in a salt it's usually smaller, and in an alloy it also counts how the atoms share the space.", "Our own script averages the atoms' charges, and gives any maximum of the density on a bond between two like atoms of a non-metal or metalloid to those atoms.", "Electrons between the atoms, as in an electride, count as an atom's unless the density has a maximum there.", "The values leave out spin–orbit coupling.", "The remaining notes are on the crystal's structure and ground state.", "r²SCAN can give a metal moments that are too large, or that the real one lacks, and can choose the wrong order."], "structure": {"cell": {"a": 4.281, "c": 16.306}, "sites": [["Y", "2a", 0, 0, 0], ["Y", "2a", 0, 0, 0.3536], ["Zr", "4b", 0, 0.5, 0.1676], ["Ga", "2a", 0, 0, 0.545], ["Sb", "2a", 0, 0, 0.804]], "relaxed_in": "r²SCAN", "starting_structure": "a calculated one from the Open Quantum Materials Database"}, "values": {"mean_charges_e": {"Y": 1.51, "Zr": 0.56, "Ga": -2.08, "Sb": -2.06}, "mean_basin_volumes_Å3": {"Y": 18.5, "Zr": 20.7, "Ga": 32.7, "Sb": 38.2}}, "ground_state": {"method": "r²SCAN", "program": "our DFT code", "energy_above_hull_meV_per_atom": 44, "magnetic_order": "ferromagnetic"}, "run_times": {"this_property": ["Our DFT code, r²SCAN single point with Bader charges (6 atoms, 576 k-points, spin-polarised): 96 s on 4 vCPUs (AMD EPYC)."]}}